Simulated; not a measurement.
{"formula": "GaRh3O6", "space_group": "P2/m", "property": "altermagnetism and spin splitting", "method": {"name": "r²SCAN", "program": "dft", "known_error": "Its classing of a given order agreed with a second analysis for all 137 antiferromagnets in our tests, so it is as sure as the calculated order and structure."}, "notes": ["These values belong to the calculated collinear order, which may well not be the real one, and another order would have others.", "The remaining notes are on the crystal's structure and ground state.", "Without a U, r²SCAN can turn an insulating oxide or halide with moments into a metal.", "r²SCAN can give a metal moments that are too large, or that the real one lacks, and can choose the wrong order."], "caution": "The crystal's structure or ground state is in some doubt; see the notes after the results.", "structure": {"cell": {"a": 5.976, "b": 3.067, "c": 6.208, "beta": 108.6}, "sites": [["Ga", "1a", 0, 0, 0], ["Rh", "1e", 0.5, 0.5, 0], ["Rh", "1f", 0, 0.5, 0.5], ["Rh", "1g", 0.5, 0, 0.5], ["O", "2m", 0.1915, 0, 0.4945], ["O", "2m", 0.3842, 0, 0.1582], ["O", "2n", 0.1178, 0.5, 0.8491]], "relaxed_in": "r²SCAN", "starting_structure": "a calculated one from the Alexandria database"}, "values": {"is_altermagnet": false, "largest_spin_moment_within_a_sphere_μB": 0.28}, "ground_state": {"method": "r²SCAN", "program": "dft", "energy_above_hull_meV_per_atom": 87, "magnetic_order": "antiferromagnetic", "kind_of_order_is_decided_in_this_method": false}, "notes_on_the_results": {"notes": ["In the calculated order, spins are parallel out to 6.13 Å, and opposed in all of the Rh3–Rh3 pairs at 6.21 Å and in none at 6.72 Å. An element's sites are numbered as they come in the structure. The real crystal's pattern can be another.", "It isn't an altermagnet, since a translation takes one spin's atoms to the other's, which makes the two spins' bands the same at every k-point. None of the orders that were searched is one.", "The remaining notes are on the crystal's structure and ground state.", "The crystal's relaxation began in space group Cmmm with 10 atoms in the primitive cell, and didn't keep that symmetry.", "The magnetic order is undecided, since the lowest states are too close to rank with confidence."]}}